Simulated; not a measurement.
{"formula": "Y3IrAg2", "space_group": "Cmmm", "property": "electric field gradients and quadrupole couplings", "method": {"name": "r²SCAN", "program": "dft", "known_error": "In our tests on 74 crystals, 83 quadrupole couplings of various elements lay typically 10% from the measured ones, and within 25% four times in five, though small ones can be far off."}, "notes": ["Spin–orbit coupling is left out, which can move the gradients at and beside Ir. In our tests it moved some heavy elements' by next to nothing, and Bi's in Bi₂Se₃ by over half."], "caution": "Some of these results are doubtful; see the notes after them.", "values": {"sites": null}, "structure": {"cell": {"a": 4.998, "b": 14.931, "c": 7.213}, "sites": [["Y", "4k", 0, 0, 0.237], ["Y", "8n", 0, 0.3283, 0.2322], ["Ir", "4i", 0, 0.1632, 0], ["Ag", "2b", 0.5, 0, 0], ["Ag", "2c", 0.5, 0, 0.5], ["Ag", "4j", 0, 0.1668, 0.5]], "relaxed_in": "r²SCAN", "starting_structure": "a guess, made by putting other elements into another crystal's structure, and relaxing or resizing it with learned potentials"}, "ground_state": {"method": "r²SCAN", "program": "dft", "energy_above_hull_meV_per_atom": 10, "magnetic_order": "none"}, "notes_on_the_results": {"notes": ["The gradients are for atoms at rest. Vzz is the tensor's principal value of largest size, in 10²¹ V/m², and η its asymmetry. C_Q is the size of eQVzz/h, for ¹⁹¹Ir, which has spin 3/2 and Q = +816 mb (Stone, IAEA, INDC(NDS)-0833, 2021). A site's number counts its element's sites in the structure's order. None is given as a value, since a gradient at Ir didn't settle.", "The gradient at Ir didn't settle, since its Vzz of about +1.79 changes by 0.72 on a coarser mesh of k-points.", "Vzz at other sites: Y1 +2.55, Y2 +1.64, Ag1 +0.48, Ag2 −2.39, Ag3 −0.66 (with η = 0.95, so of unsure sign). Vzz at Ag1 and Ag3 is unsure, since it changes much with the k-points.", "At another element's site that isn't called unsure, a coarser mesh of k-points may change the gradient by up to a quarter, or by 0.04 × 10²¹ V/m² where it is small."]}, "run_times": {"this_property": ["r²SCAN single point with electric field gradients (12 atoms, 648 k-points, 800 eV cutoff): 73 s on 16 vCPUs (AMD EPYC).", "r²SCAN single point with electric field gradients (12 atoms, 320 k-points, 800 eV cutoff): 1.8 min on 4 vCPUs (AMD EPYC).", "Together these used 27 vCPU-minutes."]}}